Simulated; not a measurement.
{"material": "amorphous SiO₂/largely crystalline HfO₂ with an oxide layer of 50% Sr and 50% Y", "family": "dipole layers between amorphous silica and largely crystalline hafnia", "design": {"dopant": "Sr", "codopant": "Y", "share": 50}, "added_cations_1e14_per_cm2": {"Sr": 3.63, "Y": 3.63}, "method": "Learned potentials made this structure. NEP89 quenched the two films, and PET-MAD relaxed them, and then, with every mass set to 25 u, melted the middle of the stack at 5000 K, held it at 3200 K for 4.5 ps, cooled it to 1400 K in 9 ps and then to 100 K, and relaxed it. r²SCAN at 500 eV (PAW, Γ point, dipole correction) then relaxed it for up to 12 steps, towards 0.12 eV/Å. Atoms tagged 0 stayed where the potentials put them, and those tagged 2 moved as one body. The undoped stacks' and crystalline oxides' values were calculated beforehand in the DFT code, with the same PAW files. A threshold shift is the vacuum step of a blank, which is the same stack with a layer of HfO₂, less this stack's.", "check_against_measurements": "This method missed its check: for six elements, differences between mean shifts were 0.32 V off, where 0.25 was allowed and predicting no change gives 0.44. That supports a large change's direction, and not its size. The other quantities are unchecked. Measured with Sr alone, in other stacks: the most negative of five caps of unknown dose (Kirsch et al., Applied Physics Letters, 2008), whose shifts were 0.25 to 0.6 V in size (Sivasubramani et al., VLSI Symposium 2007). Measured with Y alone, in other stacks: −0.14 V for 0.1 nm of its oxide, and −0.22 V for 0.7 nm (Zheng et al., IEEE Transactions on Electron Devices, 2022).", "limits": "There is no silicon channel, gate metal or fixed charge, and the layer was put at the interface by hand. The potentials have no explicit long-range electrostatics. PET-MAD's energies favour large dipoles more than r²SCAN's do, so it probably exaggerates differences between layers. The slab's free faces can set its gap. The melt's height is fixed by an assumed volume for each oxide, which the added thickness mostly repeats.", "note": "This is one small glass. Its step scatters from glass to glass by 0.6 to 1.2 V, depending on the layer, so only the mean of many is a prediction. A state's shares are as the DFT code divides it among the atoms, and another division would give other shares.", "zero_of_the_shifts": "The blank only adds HfO₂ to HfO₂, which should shift nothing, yet its vacuum step lies 0.26 ± 0.05 V from that of the stack with no layer, for an unknown cause. So the zero of these shifts is unsure by about that much, and those from the blank were mostly more negative than the measured ones.", "threshold_shift_of_all_cells_V": {"mean": -0.611, "standard_error": 0.078, "cells": 128, "mean_from_the_stack_with_no_layer": -0.346}, "r2SCAN": {"vacuum_step_hafnia_less_silica_eV": 0.041, "slab_gap_eV": 3.968, "highest_filled_state_shares": {"O": 0.95, "Si": 0.0, "Hf": 0.05, "Y": 0.0, "Sr": 0.0}, "lowest_empty_state_shares": {"O": 0.63, "Si": 0.1, "Hf": 0.12, "Y": 0.11, "Sr": 0.03}, "threshold_shift_V": -1.882, "largest_force_left_eV_per_angstrom": 0.09, "dopants": {"Sr": {"effective_coordination_number": 5.71, "oxygen_bond_angstrom": 2.531, "share_of_its_oxygens_on_Si": 0.65, "share_of_its_oxygens_on_Hf": 0.57}, "Y": {"effective_coordination_number": 5.05, "oxygen_bond_angstrom": 2.263, "share_of_its_oxygens_on_Si": 0.6, "share_of_its_oxygens_on_Hf": 0.53}}, "Si_O_Si_bridges": 38, "oxygens_on_one_Si": 20, "O_O_bonds": 0}, "structure_from_the_learned_potentials": {"cell_angstrom": [10.5, 10.5, 29.0], "elements": "O Si O Si O O Si Si O Si O Si O O O O Si O O O O Si Si O O O Si O O O O O Si O O O O Si O O O O Si O O Si Si Si O O O Si O O Si O O O O O O Si Si O O O O O Si Si Si Si O Hf O O Hf O O O Hf Hf O O O Hf O Hf O Hf O O Hf O O O O Hf O O O O O Hf Hf O O Hf Hf O O Hf Hf O Hf O O Hf O O O O O O O O Hf O Hf O Hf O O O O O O Hf O O O Hf Hf Hf Y Sr O O O O Sr Sr O O Y Y Y O O Sr O O", "tags": "001110000111110001010111100110010101011101101011111100110110000000000011112222222112121111212222121111112121222222222121111222211122121211112111111111111111111111", "positions_angstrom": [[10.264, 2.8, 5.305], [2.263, 7.018, 6.849], [3.088, 4.009, 12.772], [2.416, 9.336, 17.177], [4.152, 7.218, 10.545], [3.798, 2.827, 8.094], [10.419, 5.594, 7.344], [8.931, 3.667, 5.813], [3.517, 6.931, 5.846], [5.007, 8.232, 11.474], [6.875, 1.076, 10.119], [3.819, 2.747, 9.721], [0.834, 1.591, 12.89], [4.153, 1.124, 9.916], [2.628, 7.058, 8.429], [5.298, 7.05, 7.67], [6.586, 6.3, 8.262], [0.273, 9.568, 12.946], [7.691, 7.498, 8.327], [8.72, 6.616, 10.58], [1.378, 5.684, 6.666], [0.016, 0.417, 12.176], [7.109, 9.802, 15.487], [9.076, 2.482, 9.791], [0.82, 0.264, 10.721], [4.754, 1.205, 6.153], [3.985, 2.627, 6.49], [5.247, 9.595, 10.657], [4.443, 6.037, 15.617], [5.816, 10.239, 8.123], [1.142, 0.468, 5.935], [6.534, 7.654, 11.589], [9.658, 3.0, 8.375], [4.201, 8.58, 12.787], [2.437, 2.69, 5.941], [2.351, 3.122, 10.375], [10.167, 6.987, 8.121], [7.174, 6.256, 11.063], [4.922, 3.494, 10.582], [0.627, 0.399, 20.373], [7.506, 3.908, 5.027], [1.733, 8.358, 10.437], [5.55, 0.293, 9.645], [3.308, 9.922, 7.245], [8.956, 0.652, 11.746], [5.055, 7.336, 6.082], [0.69, 9.448, 9.805], [9.064, 7.485, 9.203], [6.423, 5.712, 9.751], [7.614, 2.811, 12.047], [9.654, 8.864, 9.81], [2.013, 4.268, 11.53], [1.452, 8.335, 6.341], [1.031, 9.946, 8.341], [2.634, 7.042, 10.038], [5.976, 0.383, 15.156], [5.306, 8.948, 5.859], [2.065, 5.709, 10.746], [7.131, 5.294, 12.332], [5.923, 6.235, 5.217], [10.247, 4.506, 8.527], [1.723, 9.815, 6.92], [6.281, 4.722, 5.788], [6.855, 5.044, 7.278], [4.933, 3.802, 5.86], [8.547, 2.899, 7.196], [9.44, 5.187, 6.123], [0.447, 2.175, 7.79], [0.943, 2.064, 6.22], [4.836, 10.209, 6.817], [9.581, 6.01, 15.367], [8.1, 1.781, 10.914], [2.559, 3.704, 15.854], [5.354, 9.454, 18.638], [0.644, 6.404, 23.909], [0.639, 8.846, 23.971], [9.394, 2.458, 23.548], [2.39, 6.454, 21.951], [4.14, 6.403, 23.908], [2.391, 1.206, 21.967], [2.39, 7.7, 23.54], [1.896, 2.793, 14.151], [9.68, 6.349, 13.764], [9.39, 9.178, 22.158], [6.883, 8.323, 19.48], [5.893, 2.458, 23.549], [4.244, 10.288, 20.249], [3.677, 3.87, 18.935], [2.104, 9.633, 18.73], [2.576, 5.791, 16.225], [5.888, 6.458, 21.95], [0.686, 5.04, 20.371], [0.643, 5.041, 22.433], [2.391, 3.924, 22.151], [7.642, 8.846, 23.973], [0.642, 3.603, 23.967], [8.005, 2.562, 19.664], [9.391, 7.702, 23.541], [8.443, 4.798, 15.264], [2.246, 5.113, 18.034], [7.485, 0.152, 20.321], [6.995, 6.263, 17.939], [0.339, 2.3, 15.57], [8.335, 8.015, 17.968], [4.141, 10.293, 22.449], [5.726, 3.379, 14.788], [9.394, 6.454, 21.954], [0.752, 3.434, 17.255], [7.642, 10.294, 22.451], [5.893, 3.929, 22.154], [7.643, 1.161, 23.926], [2.392, 2.456, 23.549], [0.641, 10.293, 22.45], [9.395, 3.924, 22.149], [7.645, 5.04, 22.43], [0.645, 1.159, 23.925], [4.139, 8.844, 23.969], [9.252, 0.958, 19.701], [4.143, 1.158, 23.924], [9.233, 9.949, 18.12], [4.311, 5.263, 20.203], [6.936, 8.555, 14.486], [9.74, 4.442, 17.923], [5.892, 9.182, 22.161], [7.645, 3.603, 23.964], [5.892, 1.21, 21.967], [5.891, 7.7, 23.54], [5.086, 3.7, 17.604], [6.217, 1.768, 19.955], [4.18, 2.388, 20.132], [4.141, 5.04, 22.432], [2.39, 9.179, 22.158], [7.511, 5.255, 20.358], [9.392, 1.205, 21.968], [1.347, 10.106, 16.235], [7.64, 6.406, 23.904], [3.313, 1.493, 14.246], [2.527, 0.878, 19.83], [9.737, 7.166, 19.077], [2.2, 2.404, 18.463], [4.141, 3.601, 23.965], [9.413, 5.318, 19.635], [10.124, 0.476, 16.521], [5.971, 6.518, 19.723], [5.516, 3.691, 12.657], [8.755, 8.4, 13.036], [10.178, 1.81, 18.021], [9.13, 7.275, 16.249], [4.448, 7.676, 18.902], [3.944, 9.886, 16.954], [2.911, 0.034, 12.264], [4.64, 8.389, 15.094], [2.362, 7.753, 16.739], [0.575, 5.371, 15.74], [4.746, 1.826, 16.053], [6.31, 4.97, 16.23], [9.057, 4.347, 13.099], [8.62, 10.399, 15.368], [6.743, 9.145, 16.985], [2.022, 7.16, 19.648], [5.716, 0.986, 18.213], [0.613, 4.119, 12.34]]}, "structure_after_r2SCAN": {"cell_angstrom": [10.5, 10.5, 29.0], "elements": "O Si O Si O O Si Si O Si O Si O O O O Si O O O O Si Si O O O Si O O O O O Si O O O O Si O O O O Si O O Si Si Si O O O Si O O Si O O O O O O Si Si O O O O O Si Si Si Si O Hf O O Hf O O O Hf Hf O O O Hf O Hf O Hf O O Hf O O O O Hf O O O O O Hf Hf O O Hf Hf O O Hf Hf O Hf O O Hf O O O O O O O O Hf O Hf O Hf O O O O O O Hf O O O Hf Hf Hf Y Sr O O O O Sr Sr O O Y Y Y O O Sr O O", "tags": "001110000111110001010111100110010101011101101011111100110110000000000011112222222112121111212222121111112121222222222121111222211122121211112111111111111111111111", "positions_angstrom": [[10.264, 2.8, 5.305], [2.263, 7.018, 6.849], [3.212, 4.432, 12.55], [2.836, 9.8, 16.683], [4.098, 7.126, 10.647], [3.798, 2.827, 8.094], [10.419, 5.594, 7.344], [8.931, 3.667, 5.813], [3.517, 6.931, 5.846], [5.018, 8.152, 11.515], [6.953, 0.88, 10.197], [3.91, 2.735, 9.709], [1.063, 1.561, 12.949], [4.219, 1.112, 9.927], [2.628, 7.058, 8.429], [5.298, 7.05, 7.67], [6.586, 6.3, 8.262], [0.487, 9.57, 12.856], [7.691, 7.498, 8.327], [8.72, 6.599, 10.535], [1.378, 5.684, 6.666], [0.19, 0.467, 12.179], [7.494, 10.418, 15.02], [9.071, 2.437, 9.765], [0.915, 0.355, 10.683], [4.754, 1.205, 6.153], [3.985, 2.627, 6.49], [5.182, 9.482, 10.617], [4.852, 6.264, 15.379], [5.816, 10.239, 8.123], [1.142, 0.468, 5.935], [6.538, 7.562, 11.592], [9.658, 3.0, 8.375], [4.335, 8.524, 12.891], [2.437, 2.69, 5.941], [2.456, 3.2, 10.322], [10.167, 6.987, 8.121], [7.194, 6.173, 11.058], [5.067, 3.464, 10.491], [0.992, 0.841, 19.905], [7.506, 3.908, 5.027], [1.807, 8.443, 10.435], [5.571, 0.218, 9.677], [3.308, 9.922, 7.245], [9.119, 0.651, 11.753], [5.055, 7.336, 6.082], [0.737, 9.508, 9.829], [9.073, 7.495, 9.196], [6.425, 5.69, 9.731], [7.655, 2.712, 12.039], [9.706, 8.855, 9.846], [2.063, 4.404, 11.374], [1.452, 8.335, 6.341], [1.031, 9.946, 8.341], [2.615, 7.089, 10.027], [6.267, 0.885, 14.707], [5.306, 8.948, 5.859], [1.847, 5.793, 10.578], [7.208, 5.179, 12.283], [5.923, 6.235, 5.217], [10.247, 4.506, 8.527], [1.723, 9.815, 6.92], [6.281, 4.722, 5.788], [6.855, 5.044, 7.278], [4.933, 3.802, 5.86], [8.547, 2.899, 7.196], [9.44, 5.187, 6.123], [0.447, 2.175, 7.79], [0.943, 2.064, 6.22], [4.836, 10.209, 6.817], [9.9, 6.259, 14.985], [8.161, 1.694, 10.924], [2.89, 4.038, 15.482], [5.905, 9.977, 18.32], [1.023, 6.898, 23.436], [1.018, 9.34, 23.498], [9.773, 2.952, 23.075], [2.769, 6.947, 21.478], [4.518, 6.897, 23.435], [2.77, 1.7, 21.494], [2.769, 8.193, 23.067], [2.129, 3.108, 13.831], [9.839, 6.327, 13.355], [9.769, 9.672, 21.685], [7.384, 8.751, 19.07], [6.272, 2.952, 23.075], [4.619, 10.756, 19.788], [3.991, 4.346, 18.613], [2.453, 10.082, 18.224], [2.936, 6.187, 15.76], [6.266, 6.951, 21.477], [1.114, 5.52, 19.9], [1.022, 5.534, 21.96], [2.77, 4.418, 21.678], [8.021, 9.34, 23.5], [1.02, 4.096, 23.494], [8.399, 3.034, 19.221], [9.77, 8.196, 23.068], [8.798, 5.019, 15.139], [2.623, 5.572, 17.58], [7.757, 0.638, 19.782], [7.358, 6.79, 17.452], [0.564, 2.82, 15.223], [8.743, 8.449, 17.454], [4.52, 10.786, 21.976], [6.123, 3.637, 14.68], [9.773, 6.948, 21.481], [1.102, 3.905, 16.893], [8.021, 10.788, 21.978], [6.272, 4.422, 21.68], [8.021, 1.654, 23.453], [2.771, 2.95, 23.076], [1.02, 10.786, 21.976], [9.774, 4.418, 21.676], [8.024, 5.534, 21.957], [1.024, 1.653, 23.452], [4.518, 9.338, 23.496], [9.604, 1.401, 19.248], [4.521, 1.652, 23.451], [9.644, 10.387, 17.652], [4.658, 5.819, 19.759], [7.384, 9.151, 14.044], [10.113, 4.931, 17.559], [6.271, 9.676, 21.688], [8.024, 4.097, 23.49], [6.271, 1.704, 21.494], [6.269, 8.194, 23.067], [5.53, 4.086, 17.481], [6.571, 2.352, 19.504], [4.503, 2.861, 19.78], [4.52, 5.534, 21.959], [2.769, 9.672, 21.685], [7.892, 5.737, 19.88], [9.771, 1.699, 21.495], [1.802, 10.613, 15.71], [8.018, 6.899, 23.431], [3.8, 2.03, 13.683], [2.889, 1.316, 19.377], [10.164, 7.659, 18.569], [2.596, 2.839, 18.028], [4.52, 4.095, 23.492], [9.823, 5.852, 19.236], [10.525, 0.941, 16.117], [6.37, 7.0, 19.27], [5.498, 3.453, 12.646], [8.987, 8.396, 12.616], [10.567, 2.258, 17.637], [9.469, 7.629, 15.72], [4.928, 8.224, 18.402], [4.356, 10.38, 16.523], [3.012, -0.027, 12.498], [5.308, 8.567, 15.094], [2.82, 8.205, 16.237], [0.929, 5.744, 15.345], [5.025, 2.151, 15.853], [6.706, 5.216, 16.01], [9.107, 4.243, 13.092], [8.952, 11.136, 14.984], [7.191, 9.705, 16.544], [2.45, 7.66, 19.173], [6.081, 1.483, 17.787], [0.763, 4.042, 12.286]]}, "run_times": ["melt and quench of 2 cells with the learned potential PET-MAD, 64 runs (162 atoms): 1,998 to 7,492 s each on 4 vCPUs (AMD EPYC, Intel Xeon).", "r²SCAN relaxation, 128 runs (162 atoms): 122 to 1,138 s each on 16 vCPUs (AMD EPYC, Intel Xeon).", "HSE06 single point, 4 runs (162 atoms): 464 to 1,174 s each on 16 vCPUs (AMD EPYC, Intel Xeon)."]}